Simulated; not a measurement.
{"formula": "CsBi3Se5", "space_group": "Pnma", "property": "relaxed structure and ground state", "method": {"name": "RPBE", "program": "dft", "in_general": "The crystal is relaxed with density functional theory in a plane-wave PAW code, using RPBE, a GGA functional, with spin. DFT starts from a learned potential's guess (PET-MAD or PET-OMat) where that lies near the starting structure, and from the starting structure too where the guess goes far. A few collinear magnetic orders are tried wherever a moment survives, and the relaxation keeps the starting symmetry unless such an order lowers it. All this is at 0 K, for perfectly ordered crystals, without zero-point energy, spin–orbit coupling, a Hubbard U or long-range dispersion forces.", "caveats": ["Spin–orbit coupling, which is left out, may narrow or close this gap. In our tests on 266 insulators with bismuth, pooled over methods from PBE and r²SCAN to hybrids and G₀W₀, it took 0.45 eV off the gap in the median, and up to 1.7."]}, "values": {"volume_Å3_per_atom": 36.37, "density_g_per_cm3": 5.86, "formation_energy_eV_per_atom": -0.552, "band_gap_eV": 1.03, "least_direct_gap_eV": 1.15, "magnetic_order": "none"}, "structure": {"cell": {"a": 23.932, "b": 4.289, "c": 12.754}, "sites": [["Cs", "4c", 0.2134, 0.25, 0.0077], ["Bi", "4c", 0.0221, 0.25, 0.1355], ["Bi", "4c", 0.1188, 0.25, 0.6916], ["Bi", "4c", 0.4291, 0.25, 0.9047], ["Se", "4c", 0.0601, 0.25, 0.9155], ["Se", "4c", 0.1481, 0.25, 0.4724], ["Se", "4c", 0.3087, 0.25, 0.244], ["Se", "4c", 0.3945, 0.25, 0.6948], ["Se", "4c", 0.4817, 0.25, 0.1402]], "relaxed_in": "RPBE", "starting_structure": "a measured one from the Crystallography Open Database", "before_relaxation": {"space_group": "Pnma", "cell": {"a": 22.74, "b": 4.171, "c": 12.472}, "sites": [["Cs", "4c", 0.212, 0.25, 0.0115], ["Bi", "4c", 0.0238, 0.25, 0.1366], ["Bi", "4c", 0.1237, 0.25, 0.6937], ["Bi", "4c", 0.4255, 0.25, 0.9062], ["Se", "4c", 0.0633, 0.25, 0.9154], ["Se", "4c", 0.1561, 0.25, 0.4714], ["Se", "4c", 0.3011, 0.25, 0.2526], ["Se", "4c", 0.388, 0.25, 0.6942], ["Se", "4c", 0.4808, 0.25, 0.139]]}}, "measured": ["Measured at an unlisted temperature: a = 22.740 Å, b = 4.171 Å and c = 12.472 Å (Kim et al., Chemical Communications, 2006; COD 7100873). The relaxed volume is 10.7% larger. In the measured cell, the relaxed fractional coordinates put every atom within 0.21 Å of its measured place."], "notes_on_the_results": {"notes": ["Relaxed CsBi₃Se₅: space group Pnma, 36 atoms in the primitive cell, 36.37 Å³ per atom, 5.86 g/cm³", "Neighbours: Cs has 8 Se at 3.78 to 4.12 Å. Bi1 has 6 Se at 2.95 to 3.03 Å [BiSe₆ octahedron]. Bi2 has 6 Se at 2.84 to 3.29 Å. Bi3 has 6 Se at 2.80 to 3.26 Å [BiSe₆ octahedron, uneven bonds, angles 84 to 95°]. Se1 has 4 Bi (1 at 2.95, 2 at 2.98 and 1 at 3.18 Å) and 1 Cs at 3.85 Å. Se2 and Se4 have 3 Bi at 2.80 to 3.03 Å and 2 Cs at 3.97 to 4.12 Å. Se3 has 2 Bi at 2.84 Å (98° apart) and 3 Cs (1 at 3.78 and 2 at 4.02 Å). Se5 has 6 Bi at 3.02 to 3.29 Å.", "Formation energy: −0.552 eV per atom, from bcc Cs (space group Im-3m), rhombohedral Bi (space group R-3m) and trigonal Se (space group P3_121).", "Magnetism: no moments survive from a start with parallel spins.", "Band gap (RPBE): 1.03 eV, indirect, from a point near k = (0, 0.16, 0.23) to the zone-boundary point k = (0, 0, 0.5). At their nearest, the two edges' k-points lie 0.26 Å⁻¹ apart. The least direct gap is 1.15 eV, at a point near k = (0.06, 0, 0.47). Spin–orbit coupling, which is left out, may narrow or close this gap. In our tests on 266 insulators with bismuth, pooled over methods from PBE and r²SCAN to hybrids and G₀W₀, it took 0.45 eV off the gap in the median, and up to 1.7. Here k is in the reciprocal axes of the conventional cell."]}, "run_times": {"this_calculation": ["The learned potential PET-MAD, first guess at the structure, which DFT may not use (36 atoms): 13 s on 4 vCPUs (AMD EPYC).", "RPBE single point (36 atoms, 10 k-points, spin-polarised): 78 s on 4 vCPUs (AMD EPYC).", "RPBE relaxation, 3 runs (36 atoms): from 21 s (10 k-points, 4 steps) to 62 s (10 k-points, 8 steps) on 16 vCPUs, summing to 2.4 min.", "RPBE single point with band energies, 4 runs (36 atoms, 10 k-points): from 12 s (bands at 8 k-points) to 61 s (bands at 25 k-points) on 16 vCPUs, summing to 2.0 min.", "RPBE single point with band energies (36 atoms, 10 k-points, bands at 5 k-points): 41 s on 4 vCPUs (AMD EPYC).", "Together these used 79 vCPU-minutes."]}}